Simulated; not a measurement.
{"formula": "SrHf(BO3)2", "space_group": "R-3", "property": "phonon spectrum", "method": {"name": "harmonic phonons by finite displacements in r²SCAN", "program": "The DFT code for the forces and phonopy 4.13 for the interpolation, with our own scripts for the force constants and sums", "known_error": "In our tests of r²SCAN on insulators without moments, the highest optical frequency at Γ, without any longitudinal shift, was typically 1.3% from the measured one (91 crystals) and the entropy at 298 K 1.2% (62), with nine in ten within about 6 and 4%, but one soft polar mode was 30% too low."}, "notes": ["The force constants are from frozen waves at 4 distinct wavevectors, on a superlattice that is at least 10 Å across.", "The LO–TO splitting is from Born charges and ε∞ found by perturbation theory with r²SCAN.", "The optical frequencies at Γ are without the shift of the longitudinal modes.", "The sums over the modes are given whether or not the crystal survives to each temperature, and leave out anharmonicity and thermal expansion.", "An instability between the calculated wavevectors could be missed, as could a weak one to a uniform strain.", "The Debye temperature is that of a Debye spectrum with the same mean frequency, and can lie far from the usual one, which rests on the sound waves.", "The dispersion's lines are in the reciprocal axes of the conventional cell, and run from Γ up to the wave that doubles the primitive cell. A point with * is interpolated, which is least sure for the lowest branches, and can make a real mode imaginary. At ζ = 0 the longitudinal modes have their shift for that direction.", "Wavevectors q are in the reciprocal axes of the conventional cell.", "The values leave out spin–orbit coupling.", "The remaining notes are on the crystal's structure and ground state.", "The gap in r²SCAN is typically 20 to 30% too narrow, by our tests."], "values": {"has_imaginary_modes": false, "highest_frequency_cm-1": 1401, "optical_frequencies_at_gamma_cm-1": [112, 112, 123, 179, 179, 199, 199, 215, 224, 304, 304, 318, 393, 393, 421, 618, 618, 639, 639, 719, 744, 974, 1000, 1228, 1228, 1254, 1254], "highest_longitudinal_frequency_at_gamma_cm-1": 1401, "frequencies_at_zone_boundary_cm-1": {"q = (0, 1/2, 1)": [33, 79, 95, 106, 139, 147, 178, 182, 206, 219, 237, 275, 335, 343, 346, 358, 360, 426, 604, 624, 626, 668, 730, 732, 976, 984, 1246, 1250, 1258, 1381], "q = (1/2, 0, 1/2)": [61, 88, 107, 118, 124, 154, 174, 176, 201, 216, 249, 268, 325, 341, 346, 350, 365, 424, 610, 621, 635, 661, 729, 732, 974, 985, 1248, 1250, 1272, 1380], "q = (0, 0, 3/2)": [62, 62, 87, 87, 104, 157, 165, 165, 207, 212, 212, 218, 334, 334, 370, 370, 404, 421, 621, 621, 636, 636, 752, 760, 981, 1002, 1237, 1237, 1245, 1245]}, "dispersion_cm-1": {"(ζ, 0, 0)": {"ζ = 0": [0, 0, 0, 112, 119, 123, 179, 179, 199, 215, 220, 224, 304, 318, 393, 393, 412, 421, 618, 631, 639, 639, 719, 744, 974, 1000, 1228, 1254, 1254, 1401], "ζ = 3/4*": [59, 73, 98, 105, 116, 156, 161, 186, 191, 218, 240, 250, 327, 342, 358, 366, 375, 424, 610, 630, 634, 646, 737, 741, 974, 987, 1243, 1247, 1269, 1328], "ζ = 3/2": [33, 79, 95, 106, 139, 147, 178, 182, 206, 219, 237, 275, 335, 343, 346, 358, 360, 426, 604, 624, 626, 668, 730, 732, 976, 984, 1246, 1250, 1258, 1381]}, "(ζ, ζ, 0)": {"ζ = 0": [0, 0, 0, 112, 119, 123, 179, 179, 199, 215, 220, 224, 304, 318, 393, 393, 412, 421, 618, 631, 639, 639, 719, 744, 974, 1000, 1228, 1254, 1254, 1401], "ζ = 1/3*": [75, 89, 102, 119, 152, 155, 170, 173, 216, 221, 247, 249, 322, 343, 345, 365, 369, 405, 608, 617, 630, 668, 730, 730, 979, 979, 1245, 1261, 1282, 1364], "ζ = 1/2": [33, 79, 95, 106, 139, 147, 178, 182, 206, 219, 237, 275, 335, 343, 346, 358, 360, 426, 604, 624, 626, 668, 730, 732, 976, 984, 1246, 1250, 1258, 1381]}, "(0, 0, ζ)": {"ζ = 0": [0, 0, 0, 112, 112, 164, 179, 179, 199, 199, 215, 224, 304, 304, 393, 393, 409, 421, 618, 618, 639, 639, 744, 767, 983, 1000, 1228, 1228, 1254, 1254], "ζ = 3/4*": [39, 39, 67, 102, 102, 164, 170, 170, 207, 207, 210, 222, 316, 316, 384, 384, 406, 421, 620, 620, 638, 638, 747, 765, 982, 1001, 1232, 1232, 1251, 1251], "ζ = 3/2": [62, 62, 87, 87, 104, 157, 165, 165, 207, 212, 212, 218, 334, 334, 370, 370, 404, 421, 621, 621, 636, 636, 752, 760, 981, 1002, 1237, 1237, 1245, 1245]}}, "density_of_states": {"bin_width_cm-1": 100, "percent_of_modes": [9, 19, 12, 16, 4, 0, 13, 7, 0, 7, 0, 0, 10, 3, 0]}, "mean_frequency_cm-1": 505, "mean_frequency_by_element_cm-1": {"Sr": 122, "Hf": 157, "B": 903, "O": 493}, "debye_temperature_of_the_mean_frequency_K": 968, "widest_gap_cm-1": 226, "branch_groups": [{"branches": 12, "range_cm-1": [0, 275], "kinetic_energy_percent": {"O": 49, "Sr": 25, "Hf": 22}}, {"branches": 6, "range_cm-1": [304, 429], "kinetic_energy_percent": {"O": 83, "B": 10}}, {"branches": 4, "range_cm-1": [603, 668], "kinetic_energy_percent": {"O": 89, "B": 10}}, {"branches": 2, "range_cm-1": [719, 767], "kinetic_energy_percent": {"B": 74, "O": 26}}, {"branches": 2, "range_cm-1": [971, 1002], "kinetic_energy_percent": {"O": 99}}, {"branches": 4, "range_cm-1": [1228, 1401], "kinetic_energy_percent": {"B": 73, "O": 27}}], "zero_point_energy_meV_per_atom": 93.8, "vibrational_free_energy_meV_per_atom": {"50 K": 94, "100 K": 92, "200 K": 83, "298 K": 68, "600 K": -10, "1000 K": -164}, "vibrational_entropy_J_per_K_mol_atoms": {"50 K": 1.5, "100 K": 5.0, "200 K": 12.0, "298 K": 17.8, "600 K": 31.0, "1000 K": 42.4}, "isochoric_heat_capacity_J_per_K_mol_atoms": {"50 K": 3.1, "100 K": 7.4, "200 K": 12.9, "298 K": 16.2, "600 K": 21.2, "1000 K": 23.4}, "isochoric_specific_heat_at_298_K_J_per_g_K": 0.422, "mean_on_site_force_constant_N_per_m": {"Sr": 95, "Hf": 394, "B": 622, "O": 328}, "rms_displacement_along_one_axis_at_298_K_Å": {"Sr": 0.093, "Hf": 0.068, "B": 0.078, "O": 0.095}, "rms_displacement_along_one_axis_at_0_K_Å": {"Sr": 0.043, "Hf": 0.029, "B": 0.052, "O": 0.059}, "rms_displacement_by_axis_at_298_K_Å": {"Sr": {"c": 0.086, "perpendicular to c": 0.097}, "Hf": {"c": 0.078, "perpendicular to c": 0.063}, "B": {"c": 0.087, "perpendicular to c": 0.073}, "O": {"c": 0.109, "perpendicular to c": 0.088}}}, "structure": {"cell": {"a": 5.033, "c": 16.597}, "sites": [["Sr", "3a", 0, 0, 0], ["Hf", "3b", 0, 0, 0.5], ["B", "6c", 0, 0, 0.2395], ["O", "18f", 0.0361, 0.4272, 0.9075]], "relaxed_in": "r²SCAN", "starting_structure": "a calculated one, made by putting other elements into a structure from the Materials Project or the Crystallography Open Database and relaxing it with the learned potential PET-OMat"}, "ground_state": {"method": "r²SCAN", "program": "dft", "energy_above_hull_meV_per_atom": 0, "magnetic_order": "none"}, "notes_on_the_results": {"notes": ["The zone's boundary is listed only where a wave doubles the cell. The softest mode there has 42% of its kinetic energy on Sr, 33% on Hf and 23% on O, and moves the atoms mostly perpendicular to c."]}, "run_times": {"this_property": ["r²SCAN single point, 13 runs (10 atoms, 128 k-points): 8 to 24 s each on 4 vCPUs (AMD EPYC), summing to 3.9 min.", "r²SCAN single point, 38 runs (20 atoms, 64 k-points): 7 to 13 s each on 16 vCPUs (AMD EPYC), summing to 6.4 min.", "r²SCAN DFPT permittivity and Born charges with their ground state (10 atoms, 81 k-points, further k-points of its own for the field's response): 9 s on 16 vCPUs (AMD EPYC).", "phonopy, phonon spectrum and thermal properties from given force constants (10 atoms): 5 s on 4 vCPUs (Intel Xeon).", "phonopy, phonon density of states from given force constants (10 atoms): 3 s on 4 vCPUs (Intel Xeon).", "phonopy, phonon dispersion from given force constants (10 atoms): 1 s on 4 vCPUs (Intel Xeon).", "Together these used 2.0 vCPU-hours."]}}